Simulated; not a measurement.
{"molecule": "RuO(OH)2", "what": "How dihydroxooxoruthenium ionises, takes up an electron and breaks into ions, in the gas", "formula": "H2O3Ru", "ligands": {"OH": "hydroxo"}, "about": "Each species is calculated as one molecule in vacuum, in its lowest form found. Molecules are chosen to fill series, and some have never been made.", "series": ["The ions of MO(OH)2, in the gas", "The ions of Ru(O)X2, in the gas", "The ions of RuOₙ(OH)2, in the gas", "The ions of RuO(OH)ₙ, in the gas", "Ions by the loss of O from MO(OH)2, in the gas", "Ions by the loss of O from Ru(O)X2, in the gas", "Ions by the loss of O from RuO(OH)ₙ, in the gas", "Ions by the loss of OH from MO(OH)2, in the gas", "Ions by the loss of X from Ru(O)X2, in the gas", "Ions by the loss of OH from RuOₙ(OH)2, in the gas"], "method": {"program": "PySCF 2.15.1, with density fitting. Our own code converges most of its orbitals, by direct minimisation, moves the atoms, and does some of its sums in a faster order.", "structures": "Relaxed in ωB97X-D3(BJ) and def2-TZVP (def2-SVP on C and H past 12 atoms), with core potentials beyond Kr, and with diffuse s and p functions for an anion. Differences of its forces gave the harmonic vibrations. Hirshfeld's charges and spins rest on spherical, spin-restricted Hartree–Fock atoms in their ground configurations, with fractional fillings.", "search": "A neutral's shapes, conformers and spins were searched with the learned potential OrbMol-v2, and then with DFT. Each ion was relaxed in its likely spins, first in def2-SVP, from the neutral's structure, from forms that the potential proposed and, with up to 8 atoms, from stretched and bent ones. It's the lowest form that any start reached, even if its bonds changed. Other isomers weren't searched for, and may lie lower.", "energies": "Differences of single points on those structures, with all electrons and scalar relativity (X2C), in x2c-TZVPPall with diffuse s, p and d functions (on H, x2c-TZVPall with a diffuse s). Each electronic state is the lowest found in ωB97X-D3(BJ), and the other methods start from it. Open shells are unrestricted, and so is a singlet where that was found to lower it. The main method is ωB97M-V, whose VV10 term is added after convergence, and B2GP-PLYP is a double hybrid. Each species has the spin that is lowest in ωB97M-V, unless all three other functionals put another lower. PBE0, and r²SCAN more so, tend to spread a hole or an extra electron too widely, which makes such ions too stable. An anion counts only if it holds its electron, in ωB97M-V and at its own structure, since the energy of one that doesn't depends on the basis.", "CCSD(T)": "On BHandHLYP's determinant of the same state, in x2c-QZVPPall with diffuse s to f functions (on H, x2c-TZVPPall with diffuse s and p). The empty orbitals are cut to the natural ones with fillings over about 10⁻⁴, and MP2 adds the rest. The valence is correlated, with the outer core of groups 1 to 12 and the filled d shell of groups 13 and 14. It isn't extrapolated to a complete basis.", "shared_terms": "Every method's value includes the same spin–orbit shift, from two-component X2C with Boettger's screening, in a split-valence basis, with 30% exact and 70% non-collinear Slater exchange, whose spin part is scaled where a transition metal's spin would otherwise change. In tests that scaling itself lowered a state by up to 0.14 eV (2% of an ionisation energy), and which states had it isn't recorded. The shift can also miss much of a degenerate level's lowering, which matters most in small radicals of heavy metals. Adiabatic values and thresholds are for 0 K, with the same unscaled zero-point energies. Vertical ones have none. An affinity is positive where the anion lies below the neutral.", "neutrals_whose_search_was_refined_in_PBE0-D3(BJ)_in_dft": ["OH"]}, "checks_against_measurements": ["On 24 measured vertical ionisation energies of transition metals' compounds (d⁰ and d¹⁰ halides and oxides, metallocenes and two carbonyls), ωB97M-V is off by a mean of 0.22 eV (2.3%), which passes the limit of 5% that was set beforehand, as do its trends. It had no case like this one, so this counts as unchecked.", "On 23 measured adiabatic ionisation energies of transition metals' compounds (small oxides, carbonyls, Cp compounds and three monofluorides), ωB97M-V is off by a mean of 0.22 eV (2.9%), which passes the limit of 5% that was set beforehand, as do its trends. It had no case like this one, so this counts as unchecked.", "On 36 measured adiabatic electron affinities of transition metals' compounds (mostly oxides and carbonyls, with only two halides), ωB97M-V is off by a mean of 0.20 eV (9.8%), which passes the limit of 12% that was set beforehand, as do its trends. It had no case like this one, so this counts as unchecked.", "On 14 measured vertical detachment energies (two thirds of them of metal halides' closed-shell anions), ωB97M-V is off by a mean of 0.13 eV (2.7%), but that is too few to judge. It gave no value for 1 more. Its mean signed error is -2.0%, and its largest is 0.22 eV. Its differences between related molecules are 17% off, and 5 of the 5 that are clearly not zero have the right sign. The other methods' mean errors are PBE0-D3(BJ) 11.1% on 14, r²SCAN-D4 15.0% on 14, B2GP-PLYP-D3(BJ) 5.4% on 14, CCSD(T) 1.2% on 14.", "On 16 measured thresholds of dissociative ionisation (of halomethanes, three hydrides and three carbonyls), ωB97M-V is off by a mean of 0.25 eV (2.1%), which passes the limit of 3% that was set beforehand, as do its trends. It had no case like this one, so this counts as unchecked.", "Vertical affinities and the other thresholds have no check of their own."], "check_of_the_search": "120 of these molecules, of up to 25 atoms, were drawn at random and calculated again from other starts, with twice the search. Of 63 main-group ones, 59 kept their ionisation energies and adiabatic affinity within 0.05 eV (about 0.5% of an ionisation energy), and in 1 a value changed by over 0.2 eV or only one search found the ion. Of 57 with a transition metal, 54 kept their ionisation energies and adiabatic affinity within 0.05 eV (about 0.5% of an ionisation energy), and in none a value changed by over 0.2 eV or only one search found the ion.", "check_in_a_second_code": "Psi4 1.11 repeated ωB97M-V's single points for 56 small molecules drawn at random, from its own first guess and with no search for the electronic state. Of 99 adiabatic ionisation energies and affinities, 88 agree within 0.02 eV (about 0.2% of an ionisation energy, or 1% of an affinity), and 9 differ by over 0.1 eV. In 8 of those Psi4's total energies are the higher, as they would be if it stopped in a higher state. The median difference is 0.3 meV. ", "doubts": ["Some of these results are doubtful; see the notes after them."], "ionisation": {"vertical_ionisation_energy": {"eV": {"ωB97M-V": 9.68, "PBE0-D3(BJ)": 9.61, "r²SCAN-D4": 9.29, "B2GP-PLYP-D3(BJ)": 10.09, "CCSD(T)": 9.4}, "agreement": "They agree on its sign, and span 0.80 eV (8% of ωB97M-V's).", "of_which_eV": {"spin–orbit": 0.0}}, "adiabatic_ionisation_energy": {"eV": {"ωB97M-V": 9.3, "PBE0-D3(BJ)": 9.24, "r²SCAN-D4": 9.01, "B2GP-PLYP-D3(BJ)": 9.36, "CCSD(T)": 9.11}, "agreement": "They agree on its sign, and span 0.35 eV (4% of ωB97M-V's).", "of_which_eV": {"zero-point": -0.04, "spin–orbit": 0.01}}, "the_ion's_relaxation_from_the_neutral's_structure_in_ωB97M-V_eV": -0.35, "the_orbital_that_is_emptied_in_ωB97M-V": {"percent_on": {"O 2p": 51, "Ru 4d": 46}, "rms_radius_Å": 1.3, "without_that_electron_it_is_a": "doublet"}}, "attachment": {"vertical_electron_affinity": {"eV": {"ωB97M-V": 1.95, "PBE0-D3(BJ)": 1.78, "r²SCAN-D4": 1.67, "B2GP-PLYP-D3(BJ)": 1.86, "CCSD(T)": 1.98}, "agreement": "They agree on its sign, and span 0.31 eV (16% of ωB97M-V's).", "of_which_eV": {"spin–orbit": -0.02}}, "adiabatic_electron_affinity": {"eV": {"ωB97M-V": 2.15, "PBE0-D3(BJ)": 1.96, "r²SCAN-D4": 1.89, "B2GP-PLYP-D3(BJ)": 2.06, "CCSD(T)": 2.2}, "agreement": "They agree on its sign, and span 0.31 eV (14% of ωB97M-V's).", "of_which_eV": {"zero-point": 0.03, "spin–orbit": -0.02}}, "anion's_vertical_detachment_energy": {"eV": {"ωB97M-V": 2.26, "PBE0-D3(BJ)": 2.08, "r²SCAN-D4": 1.97, "B2GP-PLYP-D3(BJ)": 2.11, "CCSD(T)": 2.26}, "agreement": "They agree on its sign, and span 0.29 eV (13% of ωB97M-V's).", "of_which_eV": {"spin–orbit": -0.03}}, "the_ion's_relaxation_from_the_neutral's_structure_in_ωB97M-V_eV": -0.17, "the_extra_electron's_orbital_in_the_relaxed_anion_in_ωB97M-V": {"percent_on": {"Ru 4d": 70, "Ru 5s": 20, "O 2p": 8}, "rms_radius_Å": 1.4, "without_that_electron_it_is_a": "triplet"}}, "breaking": {"a_threshold_is": "The least energy that an electron has to bring, for two parts at rest in their lowest forms. An ion can appear later than that, since no barrier or rate of breaking is calculated, and attachment happens only at the molecule's resonances, which aren't calculated either. A negative threshold means that the step gives out energy. To break a bond into neutrals or an ion pair, an electron usually has to excite the molecule first, which can take several eV more than the energy given. Only the breaks that are listed were calculated, and another, such as one within a ligand or the loss of H2 or HX, may need less.", "breaks": [{"parts": [{"species": "Ru(OH)2", "name": "dihydroxoruthenium", "spins": {"Ru(OH)2": "quintet", "Ru(OH)2⁺": "quartet", "Ru(OH)2⁻": "quartet"}, "in_ωB97M-V_eV": {"adiabatic ionisation energy": 8.68, "adiabatic electron affinity": 1.57}}, {"species": "O", "name": "oxygen atom", "spins": {"O": "triplet", "O⁺": "quartet", "O⁻": "doublet"}, "in_ωB97M-V_eV": {"adiabatic ionisation energy": 13.79, "adiabatic electron affinity": 1.47}}], "thresholds": [{"bond dissociation energy at 0 K": "RuO(OH)2 → Ru(OH)2 + O", "eV": {"ωB97M-V": 4.48, "PBE0-D3(BJ)": 4.58, "r²SCAN-D4": 5.15, "B2GP-PLYP-D3(BJ)": 4.91, "CCSD(T)": 4.71}, "agreement": "They agree on its sign, and span 0.67 eV (15% of ωB97M-V's).", "of_which_eV": {"zero-point": -0.17, "spin–orbit": -0.01}}, {"dissociative ionisation": "e⁻ + RuO(OH)2 → Ru(OH)2⁺ + O + 2 e⁻", "eV": {"ωB97M-V": 13.15, "PBE0-D3(BJ)": 13.19, "r²SCAN-D4": 13.58, "B2GP-PLYP-D3(BJ)": 13.54, "CCSD(T)": 13.45}, "agreement": "They agree on its sign, and span 0.43 eV (3% of ωB97M-V's).", "of_which_eV": {"zero-point": -0.13, "spin–orbit": -0.02}, "dissociation_energy_of_RuO(OH)2⁺_into_these_in_ωB97M-V_eV": 3.85}, {"dissociative ionisation": "e⁻ + RuO(OH)2 → Ru(OH)2 + O⁺ + 2 e⁻", "eV": {"ωB97M-V": 18.26, "PBE0-D3(BJ)": 18.41, "r²SCAN-D4": 18.84, "B2GP-PLYP-D3(BJ)": 18.56, "CCSD(T)": 18.21}, "agreement": "They agree on its sign, and span 0.63 eV (3% of ωB97M-V's).", "of_which_eV": {"zero-point": -0.17, "spin–orbit": -0.01}, "dissociation_energy_of_RuO(OH)2⁺_into_these_in_ωB97M-V_eV": 8.96}, {"dissociative attachment": "e⁻ + RuO(OH)2 → Ru(OH)2⁻ + O", "eV": {"ωB97M-V": 2.91, "PBE0-D3(BJ)": 3.2, "r²SCAN-D4": 3.7, "B2GP-PLYP-D3(BJ)": 3.33, "CCSD(T)": 3.07}, "agreement": "They agree on its sign, and span 0.79 eV (27% of ωB97M-V's).", "of_which_eV": {"zero-point": -0.18, "spin–orbit": -0.01}, "dissociation_energy_of_RuO(OH)2⁻_into_these_in_ωB97M-V_eV": 5.05}, {"dissociative attachment": "e⁻ + RuO(OH)2 → Ru(OH)2 + O⁻", "eV": {"ωB97M-V": 3.01, "PBE0-D3(BJ)": 3.22, "r²SCAN-D4": 3.66, "B2GP-PLYP-D3(BJ)": 3.53, "CCSD(T)": 3.32}, "agreement": "They agree on its sign, and span 0.65 eV (22% of ωB97M-V's).", "of_which_eV": {"zero-point": -0.17, "spin–orbit": -0.01}, "dissociation_energy_of_RuO(OH)2⁻_into_these_in_ωB97M-V_eV": 5.15}, {"ion pair": "e⁻ + RuO(OH)2 → Ru(OH)2⁺ + O⁻ + e⁻", "eV": {"ωB97M-V": 11.68, "PBE0-D3(BJ)": 11.82, "r²SCAN-D4": 12.09, "B2GP-PLYP-D3(BJ)": 12.16, "CCSD(T)": 12.05}, "agreement": "They agree on its sign, and span 0.48 eV (4% of ωB97M-V's).", "of_which_eV": {"zero-point": -0.13, "spin–orbit": -0.02}}]}, {"parts": [{"species": "RuO(OH)", "name": "hydroxooxoruthenium", "spins": {"RuO(OH)": "doublet", "RuO(OH)⁺": "singlet", "RuO(OH)⁻": "singlet"}, "in_ωB97M-V_eV": {"adiabatic ionisation energy": 8.38, "adiabatic electron affinity": 1.55}}, {"species": "OH", "name": "hydroxyl radical", "spins": {"OH": "doublet", "OH⁺": "triplet", "OH⁻": "singlet"}, "in_ωB97M-V_eV": {"adiabatic ionisation energy": 12.98, "adiabatic electron affinity": 1.7}}], "thresholds": [{"bond dissociation energy at 0 K": "RuO(OH)2 → RuO(OH) + OH", "eV": {"ωB97M-V": 3.27, "PBE0-D3(BJ)": 3.5, "r²SCAN-D4": 3.8, "B2GP-PLYP-D3(BJ)": 3.37, "CCSD(T)": 3.31}, "agreement": "They agree on its sign, and span 0.53 eV (16% of ωB97M-V's).", "of_which_eV": {"zero-point": -0.17, "spin–orbit": 0.01}}, {"dissociative ionisation": "e⁻ + RuO(OH)2 → RuO(OH)⁺ + OH + 2 e⁻", "eV": {"ωB97M-V": 11.65, "PBE0-D3(BJ)": 11.91, "r²SCAN-D4": 12.25, "B2GP-PLYP-D3(BJ)": 11.57, "CCSD(T)": 11.67}, "agreement": "They agree on its sign, and span 0.68 eV (6% of ωB97M-V's).", "of_which_eV": {"zero-point": -0.15, "spin–orbit": 0.03}, "dissociation_energy_of_RuO(OH)2⁺_into_these_in_ωB97M-V_eV": 2.35}, {"dissociative ionisation": "e⁻ + RuO(OH)2 → RuO(OH) + OH⁺ + 2 e⁻", "eV": {"ωB97M-V": 16.25, "PBE0-D3(BJ)": 16.46, "r²SCAN-D4": 16.79, "B2GP-PLYP-D3(BJ)": 16.3, "CCSD(T)": 16.23}, "agreement": "They agree on its sign, and span 0.56 eV (3% of ωB97M-V's).", "of_which_eV": {"zero-point": -0.21, "spin–orbit": 0.01}, "dissociation_energy_of_RuO(OH)2⁺_into_these_in_ωB97M-V_eV": 6.94}, {"dissociative attachment": "e⁻ + RuO(OH)2 → RuO(OH)⁻ + OH", "eV": {"ωB97M-V": 1.72, "PBE0-D3(BJ)": 2.0, "r²SCAN-D4": 2.23, "B2GP-PLYP-D3(BJ)": 1.74, "CCSD(T)": 1.54}, "agreement": "They agree on its sign, and span 0.69 eV (40% of ωB97M-V's).", "of_which_eV": {"zero-point": -0.21, "spin–orbit": -0.01}, "dissociation_energy_of_RuO(OH)2⁻_into_these_in_ωB97M-V_eV": 3.87}, {"dissociative attachment": "e⁻ + RuO(OH)2 → RuO(OH) + OH⁻", "eV": {"ωB97M-V": 1.57, "PBE0-D3(BJ)": 1.92, "r²SCAN-D4": 2.19, "B2GP-PLYP-D3(BJ)": 1.63, "CCSD(T)": 1.53}, "agreement": "They agree on its sign, and span 0.66 eV (42% of ωB97M-V's).", "of_which_eV": {"zero-point": -0.17, "spin–orbit": 0.01}, "dissociation_energy_of_RuO(OH)2⁻_into_these_in_ωB97M-V_eV": 3.72}, {"ion pair": "e⁻ + RuO(OH)2 → RuO(OH)⁺ + OH⁻ + e⁻", "eV": {"ωB97M-V": 9.95, "PBE0-D3(BJ)": 10.33, "r²SCAN-D4": 10.63, "B2GP-PLYP-D3(BJ)": 9.83, "CCSD(T)": 9.9}, "agreement": "They agree on its sign, and span 0.80 eV (8% of ωB97M-V's).", "of_which_eV": {"zero-point": -0.15, "spin–orbit": 0.03}}]}], "notes": ["In ωB97M-V the lowest dissociative ionisation here is e⁻ + RuO(OH)2 → RuO(OH)⁺ + OH + 2 e⁻, at 11.65 eV. It's the lowest in the other methods too.", "In ωB97M-V the lowest dissociative attachment here is e⁻ + RuO(OH)2 → RuO(OH) + OH⁻, at 1.57 eV. It's the lowest in the other methods too."]}, "structures": [{"species": "RuO(OH)2", "spin": "triplet", "⟨S²⟩_in_ωB97M-V": 2.01, "spins_relaxed": ["singlet", "triplet", "quintet"], "electronic_energies_of_other_low_spins_over_this_one_eV": {"singlet": {"ωB97M-V": -0.05, "PBE0-D3(BJ)": 0.06, "r²SCAN-D4": 0.05, "B2GP-PLYP-D3(BJ)": 0.08, "note": "This is a mixture of spins (⟨S²⟩ is 0.17 in ωB97M-V), so the pure singlet's gap may differ much."}}, "starts_relaxed": {"by the learned potential": 74, "by DFT": 16}, "in_ωB97X-D3(BJ)": {"parts": [{"part": "Ru", "count": 1, "Hirshfeld_charge_e": 0.72, "Hirshfeld_spin": 1.51}, {"part": "O", "count": 1, "distances_Å": {"Ru–O": 1.653}, "Hirshfeld_charge_e": -0.32, "Hirshfeld_spin": 0.39}, {"part": "OH", "count": 2, "distances_Å": {"Ru–O": 1.861}, "Hirshfeld_charge_e": -0.2, "Hirshfeld_spin": 0.05}], "angles_degrees": {"O–Ru–O": [119, 120]}, "zero_point_energy_eV": 0.832, "harmonic_wavenumbers_cm⁻¹": "191 210 244 461 496 677 710 816 874 1040 3851 3853", "atoms_Å": "Ru 0.000 0.000 0.000; O -0.068 -1.573 0.503; O 1.241 0.529 -1.283; H 0.956 0.538 -2.202; O -1.162 1.267 0.711; H -0.853 1.782 1.465"}}, {"species": "RuO(OH)2⁺", "spin": "doublet", "⟨S²⟩_in_ωB97M-V": 0.76, "spins_relaxed": ["doublet", "quartet"], "electronic_energies_of_other_low_spins_over_this_one_eV": {"quartet": {"ωB97M-V": 0.28, "PBE0-D3(BJ)": 0.14, "r²SCAN-D4": 0.15, "B2GP-PLYP-D3(BJ)": 0.03}}, "starts_relaxed": {"by the learned potential": 30, "by DFT": 14}, "in_ωB97X-D3(BJ)": {"parts": [{"part": "Ru", "count": 1, "Hirshfeld_charge_e": 1.03, "Hirshfeld_spin": 0.7}, {"part": "O", "count": 1, "distances_Å": {"Ru–O": 1.596}, "Hirshfeld_charge_e": -0.08, "Hirshfeld_spin": 0.01}, {"part": "OH", "count": 2, "distances_Å": {"Ru–O": 1.781}, "Hirshfeld_charge_e": 0.02, "Hirshfeld_spin": 0.15}], "angles_degrees": {"O–Ru–O": [109, 121]}, "zero_point_energy_eV": 0.793, "harmonic_wavenumbers_cm⁻¹": "162 168 204 291 313 598 761 815 820 1138 3755 3769", "atoms_Å": "Ru 0.000 0.000 0.000; O 0.571 -1.204 0.878; O 0.847 0.561 -1.463; H 1.629 1.118 -1.606; O -0.825 1.386 0.756; H -0.504 2.171 1.228"}}, {"species": "RuO(OH)2⁻", "spin": "doublet", "⟨S²⟩_in_ωB97M-V": 0.76, "spins_relaxed": ["doublet", "quartet"], "electronic_energies_of_other_low_spins_over_this_one_eV": {"quartet": {"ωB97M-V": 0.58, "PBE0-D3(BJ)": 0.53, "r²SCAN-D4": 0.47, "B2GP-PLYP-D3(BJ)": 0.59}}, "starts_relaxed": {"by the learned potential": 56, "by DFT": 16}, "in_ωB97X-D3(BJ)": {"parts": [{"part": "Ru", "count": 1, "Hirshfeld_charge_e": 0.21, "Hirshfeld_spin": 0.73}, {"part": "O", "count": 1, "distances_Å": {"Ru–O": 1.673}, "Hirshfeld_charge_e": -0.48, "Hirshfeld_spin": 0.24}, {"part": "OH", "count": 2, "distances_Å": {"Ru–O": 1.922}, "Hirshfeld_charge_e": -0.36, "Hirshfeld_spin": 0.01}], "angles_degrees": {"O–Ru–O": [117, 121]}, "zero_point_energy_eV": 0.806, "harmonic_wavenumbers_cm⁻¹": "177 195 225 470 528 576 598 799 812 987 3819 3820", "atoms_Å": "Ru 0.000 0.000 0.000; O 0.977 0.815 1.086; O -1.438 -1.127 0.596; H -2.223 -0.576 0.686; O 0.275 0.142 -1.897; H -0.230 0.902 -2.207"}}], "notes_on_the_results": {"doubts": ["ωB97M-V is 0.37 eV from CCSD(T) for e⁻ + RuO(OH)2 → Ru(OH)2⁺ + O⁻ + e⁻, so the main value is unsure.", "CCSD(T) is unsure, since its triples move it by 0.94 eV for e⁻ + RuO(OH)2 → Ru(OH)2 + O⁺ + 2 e⁻ (and over 0.6 eV for 4 more thresholds).", "The methods disagree on the spin of RuO(OH)2: the singlet is lower in ωB97M-V, by up to 0.05 eV. The relaxed RuO(OH)2 is taken as the triplet in every method.", "In the reference determinant of B2GP-PLYP-D3(BJ), RuO(OH)2⁺ is a mixture of spins (⟨S²⟩ is 1.00, against 0.75 for a pure doublet), which makes B2GP-PLYP-D3(BJ) less sure.", "The doublet of Ru(OH)2⁺ lies too close to its quartet to be sure of its spin.", "The methods disagree on the spin of RuO(OH): the quartet is lower in r²SCAN-D4, by up to 0.03 eV. The relaxed RuO(OH) is taken as the doublet in every method.", "The methods disagree on the spin of RuO(OH)⁻: the quintet is lower in PBE0-D3(BJ), by up to 0.03 eV. The relaxed RuO(OH)⁻ is taken as the singlet in every method.", "The methods disagree on the spin of RuO(OH)⁻: the triplet is lower in r²SCAN-D4, by up to 0.08 eV. The relaxed RuO(OH)⁻ is taken as the singlet in every method.", "In the reference determinant of CCSD(T), RuO(OH)2⁺ at the neutral's structure is a mixture of spins (⟨S²⟩ is 1.06, against 0.75 for a pure doublet), which makes CCSD(T) and B2GP-PLYP-D3(BJ) less sure."]}, "run_times": ["search over shapes, conformers and spins, with the learned potential OrbMol-v2, 3 runs (4 to 6 atoms): 19 to 34 s each on 4 vCPUs (Intel Xeon).", "ωB97X-D3(BJ) relaxations of a neutral species, with its vibrations, and its single points in four functionals and with spin–orbit coupling, and its ions at that structure, its Hartree–Fock orbitals and its dipole in small fields, in PySCF, 5 runs (1 to 6 atoms): 21 to 1,274 s each on 4 vCPUs (AMD EPYC, Intel Xeon).", "CCSD(T) in a quadruple-zeta basis, in PySCF, 6 runs (6 atoms): 308 to 742 s each on 16 vCPUs (AMD EPYC, Intel Xeon).", "search over the ions' shapes, conformers and spins, with the learned potential OrbMol-v2, 3 runs (4 to 6 atoms): 42 to 54 s each on 4 vCPUs (AMD EPYC, Intel Xeon).", "ωB97X-D3(BJ) relaxations of a cation, with its vibrations, and its single points in four functionals and with spin–orbit coupling, in PySCF, 5 runs (1 to 6 atoms): 7 to 928 s each on 4 vCPUs (AMD EPYC, Intel Xeon).", "ωB97X-D3(BJ) relaxations of an anion, with its vibrations, and its single points in four functionals and with spin–orbit coupling, in PySCF, 5 runs (1 to 6 atoms): 10 to 1,055 s each on 4 vCPUs (AMD EPYC, Intel Xeon).", "CCSD(T) in a quadruple-zeta basis, in PySCF, 12 runs (4 to 5 atoms): 57 to 497 s each on 8 vCPUs (AMD EPYC, Intel Xeon).", "CCSD(T) in a quadruple-zeta basis, in PySCF, 6 runs (1 to 2 atoms): 5 to 10 s each on 4 vCPUs (AMD EPYC)."]}